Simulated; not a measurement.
{"formula": "GaAs", "space_group": "F-43m", "property": "the optical frequencies, with the atoms that move in each", "method": {"name": "lattice dynamics at Γ, starting from the crystal as relaxed in LAK", "program": "VASP 6.6.1", "run_in": "LAK", "as_run": ["VASP calculated the vibrations at Γ from displacements in LAK, for the relaxed crystal."], "in_general": "The harmonic frequencies at the zone centre of the primitive cell are calculated in the ground state's own method and magnetic order, for a metal or an insulator. They leave out the longitudinal shift, anharmonicity and the rest of the zone, so they can't show that a crystal is stable. Against 15 or more crystals' measurements, r²SCAN's and HSE06's highest frequency was typically 2 or 3% off, more if soft. Our DFT code gives the force constants, or VASP the forces on displaced atoms, from which our own scripts take them. The scripts impose the crystal's symmetry and the acoustic sum rule, and find the modes."}, "notes": ["VASP calculated the vibrations at Γ from displacements in LAK, for the relaxed crystal."], "structure": {"cell": {"a": 5.758}, "sites": [["Ga", "4a", 0, 0, 0], ["As", "4c", 0.25, 0.25, 0.25]], "relaxed_in": "LAK", "starting_structure": "a measured one from the Crystallography Open Database"}, "values": {"lowest_optical_vibration_at_Γ_in_cm⁻¹": 263, "highest_vibration_at_Γ_without_the_longitudinal_shift_in_cm⁻¹": 263}, "notes_on_the_results": {"notes": ["Optical vibrations at Γ in cm⁻¹: 263 (×3). Its kinetic energy is 52% Ga and 48% As. In a polar crystal these are the transverse frequencies.", "Each element's frequency in cm⁻¹, if one of its atoms moved in every primitive cell, all in step, with the other atoms held, as a root mean square over sites and directions: Ga 190 and As 183. The root mean square of all the frequencies at Γ, with the three acoustic ones as zero, is 186 cm⁻¹."]}, "run_times": {"this_calculation": ["VASP, LAK forces in one displaced cell for Γ phonons, 4 runs (2 atoms, 8×8×8 k-mesh): 16 to 46 s each on 16 vCPUs (AMD EPYC), summing to 2.2 min."]}}